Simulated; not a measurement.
{"material": "amorphous Si₂Tb₂O₇ on monolayer WSe₂", "family": "amorphous insulators on monolayer channels", "design": {"channel": "WSe2", "host": "Si", "guest": "Tb", "share": 0.5, "nitrogen": 0}, "what": "one periodic stack of amorphous Si₂Tb₂O₇ and monolayer WSe₂, with two interfaces", "formula": "Tb22W12H8O81Se24Si22", "method": "A stack is periodic, with one perfect trigonal prismatic sheet of 12 formula units between the two faces of a film of the insulator. The film was melted and quenched alone by the learned potential PET-MAD, with every mass set to 25 u, and four hydrogens on each face, which extra anions balance (two H₂O in an oxide). Restraints kept it within 21 Å, the anions apart, and each hydrogen on an anion near its face. That potential, with D3's dispersion, laid the sheet on the film and set the stack's height. Then r²SCAN+rVV10 relaxed its atoms for up to about eight steps at Γ, and r²SCAN at one other k-point lined up the sheet and the film's middle by the potentials at their atoms. The insulator's edges are medians over 6 cells of the glass alone, which PET-MAD quenched and r²SCAN relaxed. They are from PBE0 with 1/ε∞ of exact exchange, in one snapshot of PET-MAD's zero-point and 300 K vibrations. The sheet is cut from the 2H crystal, as r²SCAN+rVV10 relaxes that. Its edges are the free sheet's in HSE06, each moved as spin–orbit coupling moves r²SCAN's. The code is our DFT code, but for the crystal, the spin–orbit shifts and the glass's ε∞, which are VASP's.", "check_against_measurements": {"summary": "This method failed its check, against 20 barriers for holes by photoemission on MoS₂ and WS₂ of one or more layers. A change of insulator was 1.31 eV off (root mean square), where 0.5 was allowed and predicting no change gives 1.28. The values were 1.0 eV off, and the worst, one each of TiO₂ and ZnO, 2.5 eV. Three changes of channel on silica were 0.95 eV off, against 0.57. Six conduction edges by internal photoemission were from 0.4 eV too low to 1.4 eV too high. These figures are from before hydrogen was tethered to the anions in the melt. The channel's gap, which the barrier for electrons subtracts, is unchecked, as are the density, the permittivity and the bonds.", "properties": {}}, "known_limit": "Where our DFT code holds a lanthanide's 4f shell in the core, it uses pslibrary's PAW files with an added f projector. That projector was set by agreement with VASP, so a repeat in VASP isn't wholly independent.", "caveats": ["The barriers rest on the dipoles of the film's faces, which the potential and the assumed amount of hydrogen set, and the standard errors leave that out. The potential feels no long-range field, and nothing keeps a film unpolarised. So a stack's barriers are for the film's middle, between faces whose own can differ by 2 eV. An insulator that is grown on a sheet may meet it quite differently, and its screening of the sheet's gap isn't included.", "A stack has a gap if r²SCAN gives it over 0.3 eV at its one k-point. The others are averaged in, and the mean is unsound if they are the majority.", "The learned potential treated Tb as Y. DFT has Tb with its 4f shell in the core, so the edges leave out any 4f levels.", "By our own rule, a cell is partly crystallised if its cations' strongest Bragg peak is over half a perfect crystal's. Glassy ones have 0.15 to 0.4 of it, and some lie between.", "The hybrid's gaps of these glasses can miss those of real films by about 2 eV either way. Silica's is 9.9 eV against a measured 8.9 (Afanas'ev and Stesmans, 2000).", "The quick quench leaves defects in some films, such as molecules of water, or silicon with under four anions."], "against_photoemission": "This very pair wasn't compared. In the check's SiO₂ on multilayer WSe₂, the insulator's conduction edge over the channel's valence edge is 0.41 eV below one group's measured value. This design may miss by another amount.", "this_stack": {"electron_barrier_ev": 2.371, "hole_barrier_ev": 3.113, "r2scan_gap_at_one_k_point_ev": 2.308}, "mean_of_all_stacks": {"electron_barrier_ev": 2.011, "hole_barrier_ev": 3.469, "percent_with_a_gap": 100.0}, "partly_crystallised": false, "strongest_bragg_peak_of_the_cations": 0.164, "closest_pair_across_without_hydrogen": {"atoms": "Se–O", "angstrom": 3.14}, "hydrogens_on_no_anion": 0, "quench_ps": 14.1, "structure_from_learned_potential": {"lattice_angstrom": [[11.424, 0.0, 0.0], [-5.712, 9.894, 0.0], [0.0, 0.0, 27.821]], "sites_fractional": [["W", 0.1555, 0.6611, 0.0594], ["Se", 0.8221, 0.3273, 0.0006], ["Se", 0.8227, 0.3285, 0.1198], ["W", 0.3212, 0.9934, 0.0594], ["Se", 0.9883, 0.6599, 0.9995], ["Se", 0.9891, 0.6617, 0.1192], ["W", 0.1552, 0.1626, 0.0592], ["Se", 0.8209, 0.8276, 0.9995], ["Se", 0.8218, 0.8272, 0.1196], ["W", 0.3221, 0.4948, 0.0596], ["Se", 0.9875, 0.1606, 0.0002], ["Se", 0.989, 0.1614, 0.1195], ["W", 0.4881, 0.8275, 0.0597], ["Se", 0.1552, 0.4941, 0.9997], ["Se", 0.1559, 0.4951, 0.1195], ["W", 0.4886, 0.3294, 0.0598], ["Se", 0.155, 0.9944, 0.9995], ["Se", 0.1529, 0.9942, 0.1174], ["W", 0.6553, 0.6613, 0.0596], ["Se", 0.3226, 0.3288, 0.9996], ["Se", 0.3214, 0.3281, 0.1194], ["W", 0.8216, 0.9937, 0.06], ["Se", 0.4889, 0.6615, 0.9997], ["Se", 0.4883, 0.661, 0.1195], ["W", 0.6558, 0.1613, 0.0604], ["Se", 0.3222, 0.8279, 0.9996], ["Se", 0.3213, 0.828, 0.1193], ["W", 0.822, 0.4947, 0.0598], ["Se", 0.4889, 0.1618, 0.0012], ["Se", 0.4873, 0.1608, 0.1193], ["W", 0.9865, 0.8261, 0.059], ["Se", 0.6559, 0.4947, 0.9998], ["Se", 0.6554, 0.495, 0.1196], ["W", 0.9892, 0.3281, 0.0599], ["Se", 0.6554, 0.995, 0.0004], ["Se", 0.6547, 0.9938, 0.1198], ["Si", 0.5516, 0.2319, 0.4076], ["Tb", 0.3508, 0.2698, 0.698], ["O", 0.6667, 0.1566, 0.4879], ["Tb", 0.3889, 0.7518, 0.6941], ["O", 0.5617, 0.6372, 0.8026], ["Si", 0.8134, 0.4845, 0.7034], ["O", 0.1642, 0.4255, 0.4803], ["O", 0.7892, 0.1497, 0.7409], ["O", 0.5221, 0.6584, 0.7089], ["O", 0.8465, 0.2414, 0.4164], ["Tb", 0.7198, 0.0489, 0.645], ["O", 0.7928, 0.6312, 0.5082], ["O", 0.6679, 0.8467, 0.5514], ["Si", 0.2558, 0.0525, 0.2727], ["Tb", 0.5171, 0.1888, 0.5316], ["O", 0.812, 0.865, 0.4628], ["O", 0.5541, 0.1261, 0.8907], ["O", 0.4417, 0.1564, 0.4499], ["O", 0.0009, 0.2795, 0.8969], ["O", 0.2859, 0.2046, 0.2741], ["O", 0.9075, 0.977, 0.2504], ["O", 0.6078, 0.148, 0.3772], ["O", 0.0768, 0.5302, 0.8655], ["O", 0.4239, 0.8818, 0.5037], ["O", 0.0149, 0.4498, 0.5873], ["O", 0.8864, 0.3948, 0.4955], ["O", 0.5035, 0.2702, 0.7495], ["O", 0.8128, 0.337, 0.8841], ["Tb", 0.2443, 0.1327, 0.4758], ["O", 0.202, 0.8855, 0.6424], ["O", 0.4997, 0.3042, 0.3706], ["O", 0.7832, 0.8022, 0.3575], ["Tb", 0.0058, 0.3083, 0.5295], ["O", 0.3807, 0.9173, 0.8196], ["Si", 0.0065, 0.0984, 0.6286], ["O", 0.383, 0.7176, 0.3522], ["Tb", 0.7416, 0.7443, 0.6793], ["Tb", 0.7774, 0.6634, 0.4351], ["O", 0.7367, 0.9513, 0.8068], ["Tb", 0.9349, 0.0156, 0.3217], ["O", 0.7336, 0.5643, 0.7177], ["O", 0.9191, 0.6848, 0.5973], ["Si", 0.0604, 0.7285, 0.7341], ["O", 0.5418, 0.8313, 0.6312], ["O", 0.0453, 0.1075, 0.4338], ["O", 0.6498, 0.1743, 0.5984], ["O", 0.3653, 0.2737, 0.5288], ["O", 0.2225, 0.7789, 0.7345], ["O", 0.3914, 0.4245, 0.7563], ["Si", 0.1567, 0.9607, 0.6793], ["Tb", 0.456, 0.0657, 0.7523], ["O", 0.1174, 0.2206, 0.3348], ["O", 0.4237, 0.6161, 0.5635], ["Si", 0.1344, 0.7937, 0.4284], ["O", 0.9485, 0.1808, 0.6608], ["O", 0.2175, 0.3848, 0.2567], ["O", 0.351, 0.6472, 0.7726], ["Tb", 0.1168, 0.3255, 0.4064], ["O", 0.5648, 0.5517, 0.3975], ["O", 0.7518, 0.3842, 0.6576], ["O", 0.2048, 0.7288, 0.5449], ["O", 0.2136, 0.7066, 0.4217], ["Si", 0.5585, 0.7385, 0.5886], ["O", 0.188, 0.8786, 0.4779], ["Si", 0.7769, 0.2891, 0.4589], ["O", 0.5486, 0.9223, 0.7492], ["Tb", 0.5616, 0.7516, 0.3844], ["Si", 0.6606, 0.2649, 0.8623], ["Tb", 0.5282, 0.8125, 0.8243], ["O", 0.3733, 0.4189, 0.3326], ["O", 0.6375, 0.6619, 0.6115], ["O", 0.2211, 0.6053, 0.6573], ["O", 0.8126, 0.1085, 0.335], ["Tb", 0.106, 0.6808, 0.6152], ["O", 0.3101, 0.3834, 0.6445], ["Tb", 0.6379, 0.941, 0.4859], ["Tb", 0.8311, 0.4992, 0.5539], ["O", 0.0145, 0.6842, 0.7881], ["O", 0.6672, 0.9692, 0.4073], ["O", 0.6241, 0.3896, 0.5622], ["O", 0.3635, 0.7228, 0.8762], ["O", 0.3137, 0.328, 0.4208], ["O", 0.872, 0.0989, 0.4998], ["O", 0.1688, 0.7362, 0.3307], ["Tb", 0.8548, 0.8079, 0.5531], ["O", 0.9385, 0.3238, 0.8081], ["O", 0.975, 0.5957, 0.6958], ["O", 0.0737, 0.2098, 0.5856], ["O", 0.4849, 0.2689, 0.6409], ["O", 0.5039, 0.7261, 0.4571], ["Si", 0.2052, 0.8917, 0.3345], ["Si", 0.4496, 0.5844, 0.7593], ["O", 0.9766, 0.7064, 0.4208], ["Tb", 0.3207, 0.6412, 0.4962], ["Si", 0.716, 0.9865, 0.7533], ["O", 0.2651, 0.0072, 0.2187], ["O", 0.1217, 0.0768, 0.6583], ["O", 0.613, 0.3718, 0.8537], ["Si", 0.288, 0.8803, 0.5217], ["O", 0.6917, 0.3554, 0.4342], ["O", 0.2747, 0.053, 0.7177], ["O", 0.3427, 0.0059, 0.3069], ["Si", 0.7319, 0.1144, 0.3804], ["Si", 0.6089, 0.2384, 0.644], ["O", 0.582, 0.1199, 0.6838], ["O", 0.1983, 0.9229, 0.3905], ["O", 0.6659, 0.196, 0.8096], ["Si", 0.4388, 0.4032, 0.3832], ["Tb", 0.6007, 0.4536, 0.7866], ["O", 0.7557, 0.929, 0.707], ["Si", 0.2464, 0.3087, 0.3006], ["Si", 0.8042, 0.2675, 0.7763], ["Si", 0.939, 0.0155, 0.4756], ["O", 0.8, 0.3924, 0.7503], ["Tb", 0.1986, 0.6897, 0.8165], ["Si", 0.9635, 0.3758, 0.8647], ["O", 0.0289, 0.9885, 0.515], ["O", 0.1425, 0.4957, 0.3647], ["O", 0.8765, 0.9478, 0.6198], ["Si", 0.2276, 0.6561, 0.3652], ["Tb", 0.4552, 0.4204, 0.5838], ["O", 0.3214, 0.0175, 0.5475], ["O", 0.1125, 0.9435, 0.3032], ["O", 0.0244, 0.8414, 0.7101], ["Tb", 0.1264, 0.3942, 0.6401], ["H", 0.7726, 0.7376, 0.333], ["H", 0.1866, 0.4449, 0.2673], ["H", 0.8771, 0.9699, 0.2179], ["H", 0.2249, 0.0324, 0.1932], ["H", 0.4, 0.9615, 0.8507], ["H", 0.5276, 0.1359, 0.9229], ["H", 0.3263, 0.6591, 0.9022], ["H", 0.0921, 0.2971, 0.895]]}, "structure_after_r2scan": {"lattice_angstrom": [[11.424, 0.0, 0.0], [-5.712, 9.894, 0.0], [0.0, 0.0, 27.821]], "sites_fractional": [["W", 0.0668, 0.6328, 0.0552], ["Se", 0.7331, 0.2996, 0.9959], ["Se", 0.7331, 0.2991, 0.1156], ["W", 0.2334, 0.9654, 0.0548], ["Se", 0.8996, 0.6315, 0.9949], ["Se", 0.9003, 0.6332, 0.1152], ["W", 0.066, 0.133, 0.0545], ["Se", 0.7325, 0.7989, 0.9948], ["Se", 0.7337, 0.7991, 0.1151], ["W", 0.2327, 0.4653, 0.0555], ["Se", 0.8987, 0.1327, 0.9947], ["Se", 0.9003, 0.1323, 0.1153], ["W", 0.3993, 0.7989, 0.0553], ["Se", 0.0661, 0.4655, 0.9954], ["Se", 0.0664, 0.466, 0.1154], ["W", 0.4004, 0.2994, 0.0552], ["Se", 0.0663, 0.9657, 0.9947], ["Se", 0.0653, 0.9656, 0.1137], ["W", 0.5668, 0.6324, 0.0553], ["Se", 0.2339, 0.3, 0.9952], ["Se", 0.2329, 0.2982, 0.1153], ["W", 0.7336, 0.9658, 0.0552], ["Se", 0.3994, 0.6318, 0.9957], ["Se", 0.3998, 0.6322, 0.1154], ["W", 0.5667, 0.1324, 0.0555], ["Se", 0.2333, 0.7986, 0.9948], ["Se", 0.2331, 0.7997, 0.1154], ["W", 0.7333, 0.4661, 0.0555], ["Se", 0.4004, 0.1328, 0.9952], ["Se", 0.3995, 0.1321, 0.1152], ["W", 0.899, 0.7983, 0.0546], ["Se", 0.5672, 0.4661, 0.9952], ["Se", 0.5662, 0.4657, 0.1155], ["W", 0.8996, 0.2988, 0.0554], ["Se", 0.5665, 0.9651, 0.9954], ["Se", 0.5668, 0.9655, 0.1153], ["Si", 0.5727, 0.2387, 0.4096], ["Tb", 0.3803, 0.2817, 0.7009], ["O", 0.6929, 0.1688, 0.4903], ["Tb", 0.4178, 0.7603, 0.696], ["O", 0.5967, 0.6516, 0.8034], ["Si", 0.8442, 0.4936, 0.7045], ["O", 0.1842, 0.4272, 0.4828], ["O", 0.8167, 0.1562, 0.7392], ["O", 0.5526, 0.6668, 0.7096], ["O", 0.8673, 0.2499, 0.4173], ["Tb", 0.7461, 0.0594, 0.6494], ["O", 0.8285, 0.641, 0.5085], ["O", 0.6923, 0.8569, 0.5525], ["Si", 0.2365, 0.0412, 0.2691], ["Tb", 0.5389, 0.1953, 0.5342], ["O", 0.8249, 0.862, 0.4639], ["O", 0.5829, 0.1364, 0.891], ["O", 0.4662, 0.165, 0.4528], ["O", 0.0528, 0.2784, 0.8885], ["O", 0.2931, 0.1995, 0.2767], ["O", 0.9594, 0.0079, 0.2588], ["O", 0.6277, 0.154, 0.379], ["O", 0.1087, 0.5297, 0.8658], ["O", 0.4464, 0.8984, 0.5085], ["O", 0.0419, 0.4597, 0.5881], ["O", 0.9124, 0.4066, 0.4959], ["O", 0.5344, 0.2811, 0.7525], ["O", 0.85, 0.3276, 0.8851], ["Tb", 0.2675, 0.1432, 0.4778], ["O", 0.235, 0.8994, 0.6439], ["O", 0.5176, 0.3077, 0.3727], ["O", 0.8008, 0.8009, 0.3609], ["Tb", 0.0238, 0.3099, 0.5311], ["O", 0.413, 0.925, 0.8217], ["Si", 0.0335, 0.1056, 0.6298], ["O", 0.4018, 0.722, 0.3533], ["Tb", 0.7765, 0.7529, 0.6777], ["Tb", 0.8012, 0.6641, 0.4344], ["O", 0.7715, 0.9667, 0.8085], ["Tb", 0.96, 0.0228, 0.3342], ["O", 0.7644, 0.5729, 0.7188], ["O", 0.938, 0.6953, 0.6021], ["Si", 0.0903, 0.7369, 0.7359], ["O", 0.5705, 0.8428, 0.6331], ["O", 0.0472, 0.095, 0.4256], ["O", 0.6756, 0.1834, 0.6003], ["O", 0.3927, 0.2863, 0.5301], ["O", 0.2524, 0.7886, 0.7361], ["O", 0.4241, 0.4358, 0.7593], ["Si", 0.1867, 0.9716, 0.6812], ["Tb", 0.4847, 0.0746, 0.7549], ["O", 0.1389, 0.2327, 0.3381], ["O", 0.4449, 0.6298, 0.5655], ["Si", 0.1665, 0.8113, 0.4257], ["O", 0.9751, 0.1882, 0.6616], ["O", 0.2385, 0.3902, 0.2579], ["O", 0.3835, 0.6579, 0.774], ["Tb", 0.1278, 0.3277, 0.408], ["O", 0.5783, 0.5525, 0.4014], ["O", 0.7825, 0.3945, 0.6582], ["O", 0.2182, 0.7412, 0.5443], ["O", 0.2316, 0.7106, 0.4225], ["Si", 0.583, 0.7496, 0.5899], ["O", 0.217, 0.8959, 0.4753], ["Si", 0.8006, 0.2999, 0.4602], ["O", 0.5815, 0.9318, 0.75], ["Tb", 0.58, 0.7538, 0.3867], ["Si", 0.6992, 0.2723, 0.8636], ["Tb", 0.5616, 0.8245, 0.8267], ["O", 0.3946, 0.4218, 0.3332], ["O", 0.6617, 0.6709, 0.6109], ["O", 0.2469, 0.6157, 0.6583], ["O", 0.8337, 0.1167, 0.3363], ["Tb", 0.1312, 0.693, 0.6173], ["O", 0.3372, 0.3936, 0.6462], ["Tb", 0.6562, 0.949, 0.4875], ["Tb", 0.8587, 0.5089, 0.5566], ["O", 0.0427, 0.6904, 0.7895], ["O", 0.6903, 0.976, 0.4085], ["O", 0.6503, 0.3991, 0.5637], ["O", 0.3928, 0.7294, 0.8777], ["O", 0.3275, 0.3282, 0.422], ["O", 0.8945, 0.1037, 0.4969], ["O", 0.1829, 0.7329, 0.3303], ["Tb", 0.8781, 0.818, 0.5524], ["O", 0.9703, 0.3277, 0.8061], ["O", 0.0057, 0.6045, 0.6971], ["O", 0.0994, 0.2152, 0.5861], ["O", 0.515, 0.283, 0.6429], ["O", 0.5163, 0.7352, 0.459], ["Si", 0.2231, 0.89, 0.3307], ["Si", 0.4831, 0.5958, 0.7607], ["O", 0.0084, 0.7358, 0.4169], ["Tb", 0.3339, 0.6475, 0.499], ["Si", 0.7484, 0.9942, 0.7546], ["O", 0.2032, 0.9936, 0.2141], ["O", 0.1484, 0.0852, 0.6602], ["O", 0.6628, 0.3877, 0.8554], ["Si", 0.3061, 0.8937, 0.5221], ["O", 0.7146, 0.3647, 0.4349], ["O", 0.3031, 0.0637, 0.72], ["O", 0.3372, 0.9893, 0.2916], ["Si", 0.7524, 0.1213, 0.3817], ["Si", 0.6371, 0.2498, 0.6457], ["O", 0.6087, 0.1322, 0.6859], ["O", 0.2479, 0.935, 0.3865], ["O", 0.6982, 0.2021, 0.8102], ["Si", 0.4542, 0.4048, 0.385], ["Tb", 0.6368, 0.4675, 0.7892], ["O", 0.7882, 0.9344, 0.7091], ["Si", 0.2645, 0.3123, 0.3018], ["Si", 0.834, 0.2734, 0.776], ["Si", 0.9544, 0.0147, 0.4719], ["O", 0.83, 0.3992, 0.7506], ["Tb", 0.2293, 0.6961, 0.8188], ["Si", 0.001, 0.3735, 0.8635], ["O", 0.0503, 0.9967, 0.5113], ["O", 0.1615, 0.4994, 0.3662], ["O", 0.9043, 0.955, 0.6209], ["Si", 0.2459, 0.6594, 0.366], ["Tb", 0.4826, 0.4334, 0.5854], ["O", 0.3324, 0.0296, 0.5476], ["O", 0.1155, 0.9385, 0.3093], ["O", 0.0548, 0.8496, 0.7114], ["Tb", 0.1534, 0.4036, 0.6415], ["H", 0.8013, 0.7461, 0.3344], ["H", 0.2168, 0.4577, 0.268], ["H", 0.9127, 0.0422, 0.2399], ["H", 0.1302, 0.002, 0.2004], ["H", 0.4319, 0.9691, 0.8529], ["H", 0.547, 0.1484, 0.9208], ["H", 0.3609, 0.6682, 0.9045], ["H", 0.1358, 0.324, 0.9064]]}, "definitions": "The barrier for holes is the channel's valence edge less the insulator's, and that for electrons is the insulator's conduction edge less the channel's. By our own rule, the glass's valence edge passes over one filled level for every 20 anions, which in oxides usually puts it 0.2 to 0.7 eV under the highest, and with nitrogen can put it further. Its conduction edge passes over up to as many empty levels that are spread over fewer than ten atoms.", "run_times": ["r²SCAN and HSE06 on the channel in our DFT code, 2 runs (3 to 12 atoms): 24 to 45 s each on 16 vCPUs (AMD EPYC, Intel Xeon).", "melt, quench and vibrations of the glass with PET-MAD, 6 runs (110 atoms): 1,655 to 3,302 s each on 4 vCPUs (AMD EPYC).", "r²SCAN relaxation of the glass in our DFT code, 6 runs (110 atoms): 213 to 869 s each on 16 vCPUs (AMD EPYC, Intel Xeon).", "levels of the glass in our DFT code, once with HSE06 and twice with dielectric-dependent PBE0, 6 runs (110 atoms): 219 to 631 s each on 16 vCPUs (AMD EPYC, Intel Xeon).", "melt and quench of the film with PET-MAD, 16 runs (133 atoms): 853 to 1,870 s each on 4 vCPUs (AMD EPYC, Intel Xeon).", "relaxation of the sheet on the film with PET-MAD and D3, 16 runs (169 atoms): 360 to 782 s each on 4 vCPUs (AMD EPYC).", "r²SCAN+rVV10 relaxation of the stack in our DFT code, 16 runs (169 atoms): 88 to 264 s each on 16 vCPUs (AMD EPYC, Intel Xeon)."]}